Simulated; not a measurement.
{"formula": "Au2MnAl", "space_group": "Fm-3m", "property": "surface energy and work function", "of": {"face": "(1 1 1)", "terminations": ["Al, with Au at 0.92 Å beneath it as cut", "Au, with Mn at 0.92 Å beneath it as cut"]}, "method": {"name": "r²SCAN on a slab", "program": "dft", "known_error": "In our r²SCAN tests on four faces of Fe and Ni, work functions were 0.25 to 1.0 eV too low, and Fe's mean surface energy matched measurement; other magnets' are untested."}, "notes": ["The slab was started in the crystal's magnetic order, and no other was tried at the face.", "The surface stress is rough: in our test on one face of a metal, it went from 0.8 to 1.9 N/m with the mesh and the thickness.", "The moments are sizes, for each element's outermost atoms, however deep those lie. Each is within a sphere whose radius is about 0.4 of its atom's shortest bond, so a change in that bond at the face changes the value by that alone.", "The cut breaks 22.8 Au–Al (2.76 Å), 17.1 Au–Au (3.18 Å), 17.1 Mn–Al (3.18 Å) and 11.4 Au–Mn (2.76 Å) bonds per nm², for the two new faces together.", "The slab's two sides differ, so its energy and stress are their means, and any pair of numbers is in the order of the terminations.", "The slab is bare and stoichiometric. A learned potential (PET-OMat) chose its cut and starting positions, from which r²SCAN relaxed it, with its middle held. A reconstruction may have been missed, and no other thickness was tried.", "The values leave out spin–orbit coupling.", "The remaining notes are on the crystal's structure and ground state.", "r²SCAN can give a metal moments that are too large, or that the real one lacks, and can choose the wrong order."], "caution": "Some of these results are doubtful; see the notes after them.", "values": {"mean_surface_energy_J_per_m2": 1.19, "work_function_eV": [4.52, 4.42], "mean_tensile_surface_stress_averaged_over_directions_N_per_m": 1.4, "outer_atoms_move_out_from_slab_middle_A": [{"Al": -0.29}, {"Au": -0.39}], "moment_within_spheres_of_topmost_atoms_μB": [{"Mn": 4.12}, {"Mn": 4.17}], "their_moment_within_spheres_in_the_crystal_μB": [{"Mn": 4.1}, {"Mn": 4.1}]}, "structure": {"cell": {"a": 6.366}, "sites": [["Au", "8c", 0.25, 0.25, 0.25], ["Mn", "4a", 0, 0, 0], ["Al", "4b", 0.5, 0.5, 0.5]], "relaxed_in": "r²SCAN", "starting_structure": "a calculated one from the Materials Project", "slab": {"atoms": 12, "thickness_A": 11.0, "surface_cell": {"a": 4.5, "b": 4.5, "gamma": 120.0}}}, "ground_state": {"method": "r²SCAN", "program": "dft", "energy_above_hull_meV_per_atom": 16, "magnetic_order": "ferromagnetic"}, "notes_on_the_results": {"notes": ["Another cut of this face, which the learned potential puts about as low or lower, wasn't calculated to the end or failed a check."]}, "run_times": {"this_property": ["The learned potential PET-OMat, first guess at the structure, which DFT may not use (4 atoms): 9 s on 4 vCPUs (AMD EPYC).", "The learned potential PET-OMat, screening and relaxations of candidate slabs, 3 runs (at most 96 atoms): from 26 s (1 face) to 1.9 min (8 faces) on 16 vCPUs, summing to 2.9 min.", "r²SCAN relaxation in a fixed cell, 6 runs (spin-polarised, cell with vacuum): from 18 s (12 atoms, 64 k-points, 4 steps) to 3.7 min (32 atoms, 32 k-points, 5 steps) on 16 vCPUs (AMD EPYC), summing to 8.3 min.", "r²SCAN single point, 8 runs (spin-polarised): from 20 s (12 atoms, 144 k-points, cell with vacuum) to 3.0 min (32 atoms, 72 k-points, cell with vacuum) on 16 vCPUs (AMD EPYC), summing to 9.6 min.", "r²SCAN single point, 3 runs (4 atoms, spin-polarised): from 41 s (2,592 k-points) to 1.7 min (3,132 k-points) on 4 vCPUs (AMD EPYC), summing to 3.2 min.", "Together these used 5.8 vCPU-hours.", "These runs were for 6 cuts of its faces together."]}}